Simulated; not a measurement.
{"formula": "Ta2PdSe2S4", "space_group": "C2/m", "property": "one free layer's structure and bands, and the energy to peel it off the crystal", "method": {"name": "r²SCAN+rVV10", "program": "dft", "known_error": "In our tests its exfoliation energies lay within the wide scatter of measurements for three crystals and 35% under the one measurement for a fourth, and of gapless layers only graphene has been compared, whose work function it put 0.3 eV too low."}, "notes": ["The layer's values leave out spin–orbit coupling.", "The shortest contact between the crystal's layers is S–S.", "The layer was relaxed with about 14 Å of vacuum between its images, keeping its symmetry, and wasn't tested for distortions or unstable vibrations. Its cell is converged to about 0.3% by its stress, with any steps made between relaxations in fixed cells.", "The space group and the ground state are the bulk crystal's, as are the sizes of the errors in the later notes, though their warnings about the method hold for the layer too."], "caution": "Some of these results are doubtful; see the notes after them.", "values": {"exfoliation_energy_meV_per_Å2": 22.5, "exfoliation_energy_meV_per_atom": 77, "layer_band_gap_eV": 0.0, "layer_states_at_fermi_level_per_eV_per_atom": 0.16, "layer_band_overlap_eV": 0.42, "layer_work_function_eV": 5.39, "layer_magnetic_order": "none", "layer_thickness_between_outermost_nuclei_Å": 3.52, "layer_strain_when_freed_percent": {"least": -0.3, "greatest": 0.0}, "layer_spacing_in_the_crystal_Å": 5.97, "shortest_contact_between_layers_Å": 3.5}, "structure": {"free_layer": {"layer_group_in_its_standard_setting": "c2/m11", "cell": {"a": 3.31, "b": 9.395, "gamma": 100.15}, "columns": ["element", "x", "y", "height_Å"], "atoms": [["Pd", 0.0, 0.0, 0.0], ["Ta", 0.3482, 0.6964, -0.424], ["Ta", 0.6518, 0.3036, 0.424], ["Se", 0.1077, 0.2154, -1.434], ["Se", 0.8923, 0.7846, 1.434], ["S", 0.9171, 0.8342, -1.759], ["S", 0.7587, 0.5174, -1.264], ["S", 0.2413, 0.4825, 1.264], ["S", 0.0829, 0.1658, 1.759]], "relaxed_in": "r²SCAN+rVV10"}, "bulk_crystal": {"cell": {"a": 12.204, "b": 3.308, "c": 10.013, "beta": 114.87}, "sites": [["Pd", "2a", 0, 0, 0], ["Ta", "4i", 0.3171, 0, 0.705], ["Se", "4i", 0.0041, 0, 0.2476], ["S", "4i", 0.2097, 0, 0.1269], ["S", "4i", 0.3336, 0, 0.4544]], "relaxed_in": "r²SCAN+rVV10", "starting_structure": "a calculated one, made by putting other elements into a structure from the Materials Project or the Crystallography Open Database and relaxing it with the learned potential PET-OMat"}}, "ground_state": {"method": "r²SCAN+rVV10", "program": "dft", "energy_above_hull_meV_per_atom": 0, "magnetic_order": "none"}, "notes_on_the_results": {"notes": ["The layer's bands overlap only slightly, and the method makes gaps too narrow, so the real layer may have one."]}, "run_times": {"this_property": ["r²SCAN+rVV10 single point, 14 runs (9 atoms): from 10 s (102 k-points, cell with vacuum) to 36 s (1,122 k-points) on 16 vCPUs (AMD EPYC), summing to 6.1 min.", "r²SCAN+rVV10 relaxation in a fixed cell, 4 runs (9 atoms, 102 k-points, cell with vacuum): from 18 s (5 steps) to 20 s (6 steps) on 16 vCPUs (AMD EPYC), summing to 76 s.", "r²SCAN+rVV10 single point with band energies, 2 runs (9 atoms, 102 k-points, cell with vacuum): 16 s (bands at 38 k-points) and 34 s (bands at 114 k-points) on 16 vCPUs (AMD EPYC).", "Together these used 2.2 vCPU-hours."]}}